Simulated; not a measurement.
{"formula": "CdS", "space_group": "P6_3mc", "property": "the electronic and static permittivities, Born charges and optical vibrations at Γ", "method": {"name": "the dielectric response, starting from the crystal as relaxed in BLYP", "program": "our DFT code", "run_in": "BLYP", "as_run": ["Our DFT code calculated the response to a field and the vibrations at Γ by perturbation theory in BLYP, for the relaxed crystal. The k-mesh may be coarse for the vibrations. It wasn't refined further, since a small error in their forces would change the static permittivity by under 4%."], "by_quantity": ["birefringence: BLYP, of the electrons alone, at long wavelengths; in size", "refractive index: BLYP, of the electrons alone, at long wavelengths"], "in_general": "Perturbation theory gives the electronic permittivity and, except in most magnets, the Born charges. Where it can't take the ground state's functional, another stands in. Harmonic vibrations give the ions' part. Against measurements, r²SCAN's electronic permittivity was typically 5% off (HSE06's 2%), at worst 31% high or 66% low, and the top frequency 3%. Across 120 crystals, r²SCAN's static permittivity was typically 4% off below 20, and 21% above. Our DFT code gives the electrons' response and force constants. A repeat uses VASP. Our own scripts take slopes where runs give only forces or Berry phases, impose symmetry and sum rules, find the modes, and apply Gonze and Lee's formulas.", "caveats": ["In our tests r²SCAN's ε∞ was 7% above measurement in GaAs, but 29% in Cu₂O, whose band edge has d states."]}, "notes": ["Our DFT code calculated the response to a field and the vibrations at Γ by perturbation theory in BLYP, for the relaxed crystal. The k-mesh may be coarse for the vibrations. It wasn't refined further, since a small error in their forces would change the static permittivity by under 4%."], "caution": "Some of these results are doubtful; see the notes after them.", "values": {"electronic_permittivity": 6.36, "static_permittivity": 11.0, "refractive_index": 2.522, "birefringence": 0.015, "lowest_optical_vibration_at_Γ_in_cm⁻¹": 45, "highest_vibration_at_Γ_without_the_longitudinal_shift_in_cm⁻¹": 266, "highest_vibration_at_Γ_with_the_longitudinal_shift_in_cm⁻¹": 266}, "structure": {"cell": {"a": 4.272, "c": 6.968}, "sites": [["Cd", "2b", "1/3", "2/3", 0], ["S", "2b", "1/3", "2/3", 0.376]], "relaxed_in": "BLYP", "starting_structure": "a measured one from the Crystallography Open Database"}, "notes_on_the_results": {"notes": ["Electronic permittivity ε∞, with the ions held: 6.34 in the plane of a and b and 6.41 along c, with a mean of 6.36. Well below the gap and above the vibrations, the mean gives a refractive index of 2.522, and the birefringence is 0.015, with the higher index for a field along c. In BLYP, whose gaps are usually too narrow, the least direct gap is only 0.90 eV, so the index and the figures that follow from it may be too large. In our tests r²SCAN's ε∞ was 7% above measurement in GaAs, but 29% in Cu₂O, whose band edge has d states.", "Born charges in e, as means over directions: Cd +2.29, S −2.29. For a shift and a field along c they are +2.35 and −2.35.", "Static permittivity, with the ions free and the cell held: 10.7 in the plane of a and b and 11.5 along c, with a mean of 11.0. Of the 4.63 that the ions add to the mean, 2.93 comes from the vibration at 204 cm⁻¹ (kinetic energy 78% S and 22% Cd) and 1.70 from that at 197 cm⁻¹ (78% S and 22% Cd). The polar vibrations' mean frequency, weighted by what each adds and taken over inverse squares, is 202 cm⁻¹.", "Optical vibrations at Γ, without the longitudinal shift, in cm⁻¹: 45 (×2), 126, 197*, 204* (×2), 215 (×2), 266. Those marked * are infrared-active. The lowest one's kinetic energy is 85% Cd and 15% S, and the highest one's 98% S. With the field that a long polar wave brings, the highest frequency in any direction is 266 cm⁻¹."], "on_the_method": {"caveats": ["In BLYP, whose gaps are usually too narrow, the least direct gap is only 0.90 eV, so the index and the figures that follow from it may be too large."]}}, "run_times": {"this_calculation": ["Our DFT code, BLYP DFPT Γ-point phonons, permittivity and Born charges with their ground state (4 atoms, 320 k-points, 1,568-point non-uniform k-mesh for the field's response in a reduced basis): 74 s on 4 vCPUs (Intel Xeon)."]}}